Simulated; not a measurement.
{"formula": "SiC", "space_group": "F-43m", "property": "point defect", "of": {"defect": "interstitial Al"}, "method": {"name": "HSE06 supercell at one k-point, with the atoms relaxed from where r²SCAN left them after a search in PBEsol, and corrected for its size, with r²SCAN's changes of energy in a larger supercell of 144 atoms", "program": "VASP 6.6.1, with our DFT code for the band gap and the permittivities, and pydefect 0.10.1 for the correction", "known_error": "This sort of defect wasn't checked systematically, but donors' levels deeper than 0.1 eV were 0.3 eV from measured ones on average, and anion vacancies' 0.5 eV; those tests had no larger supercell and no relaxation in the hybrid. This method failed a later check on impurities of many sorts, though it would have passed without the cases in Ge. It missed 11 of 52 measured levels, and we allowed at most a fifth. With each missed one put at a band edge, it was off by 17% of the gap on average, and a guess of mid-gap by 24%. That leaves out 54 more, which it hadn't settled or hadn't been run for. Of the 33 in hosts other than Ge it missed 2, and was off by 9%, against that guess's 24%."}, "notes": ["Charges from +3 to +1 were calculated, in a supercell of 72 atoms whose images lie 9.7 Å apart. There, at one mean-value k-point, away from Γ, VASP relaxed eleven defect structures with PBEsol, and then, with r²SCAN, the best at each charge that the defect held. A relaxation stops, often at its first step in the second functional, once it is predicted to gain under 4 meV more in the first or 8 meV in the second, and that gain is counted. One that runs out of steps may have up to 50 meV left. The size correction (after Kumagai and Oba) uses a static permittivity of 9.8.", "Each charge's spin was chosen at a k-point that splits degenerate levels, and in PBEsol unless another came close there, so a higher one may be the true one. Only its likeliest places were calculated, so a lower one may have been missed. Only the nearest neighbours are listed, so longer bonds may be left out.", "The remaining notes are on the crystal's structure and ground state.", "The gap in r²SCAN is typically 20 to 30% too narrow, by our tests."], "caution": "Some of these results are doubtful; see the notes after them.", "values": {"host_band_gap_eV": 2.23, "stable_charges": [3, 2, 1, 0], "further_charges_may_be_stable": true, "transition_levels": [{"charges": "+3/+2", "above_valence_band_eV": null, "below_conduction_band_eV": null}, {"charges": "+2/+1", "above_valence_band_eV": null, "below_conduction_band_eV": null}, {"charges": "+1/0", "above_valence_band_eV": null, "below_conduction_band_eV": null}]}, "structure": {"cell": {"a": 4.356}, "sites": [["Si", "4a", 0, 0, 0], ["C", "4c", 0.25, 0.25, 0.25]], "relaxed_in": "r²SCAN", "starting_structure": "a measured one from the Crystallography Open Database"}, "ground_state": {"method": "r²SCAN", "program": "our DFT code", "energy_above_hull_meV_per_atom": 0, "magnetic_order": "none"}, "notes_on_the_results": {"notes": ["VASP then relaxed the perfect cell and four of the defect's structures in HSE06, on the same lattice. The perfect cell's atoms hardly moved. The valence-band top is the perfect cell's highest level, moved by r²SCAN's step from its k-point to the true top, and the gap of 2.2 eV is HSE06's by our DFT code.", "A carrier is widely spread in the hybrid. In so small a cell its exchange with itself and the size correction then make its level too deep, so that isn't settled.", "With r²SCAN, VASP also relaxed the states that are stable or nearly so in a larger supercell, of 144 atoms whose images lie 12.7 Å apart, and corrected them likewise. That changed their energies by −0.16 eV at +3 and −0.17 eV at +2. HSE06 wasn't run in that cell, and its energies at those charges are given the same changes.", "As the Fermi level rises through the gap, the defect's charge goes from +3 to +2, then +1, then 0. (+3/+2) isn't settled, and came out 1.61 eV above the valence-band top and 0.62 eV below the conduction-band bottom. (+2/+1) isn't settled, and came out 2.15 eV above the valence-band top and 0.08 eV below the conduction-band bottom. (+1/0) is shallow: no supercell had that charge, and a hydrogen-like model with a calculated band mass of 0.29 free-electron masses binds it by roughly 0.042 eV. No negative state was found to be stable in the gap.", "Counting from the valence-band top, the study from r²SCAN's energies, in the same gap, has (+3/+2) at 1.69 eV; (+2/+1) not settled; (+1/0) not settled. Not all of that study's levels are settled.", "At a charge of +3, it has 4 C at 1.89 Å. At a charge of +2, with one unpaired electron, it has 4 C at 1.89 Å. At a charge of +1, it has 4 C at 1.89 Å.", "The defect's own relaxation in HSE06 gained 0.00 eV at +3, 0.00 eV at +2 and 0.00 eV at +1. At a charge of +2 and +1 a carrier has a wide orbital, which in so small a cell gains up to 0.18 eV too much by exchange with itself, so it may be bound that much less.", "The following capture's numbers are only for information, and aren't settled, since its level isn't. At a charge of +2 the defect can capture a hole from the valence-band top, which frees 1.61 eV. The atoms then move, by 0.1 amu^½ Å in mass-weighted distance, and give 0.10 eV to phonons, so the emission peaks at 1.51 eV. Of that relaxation, 0.09 eV is the correction for the cell's size, mostly for the ions' polarisation beyond it. The motion and its forces are only those within the cell. They relax too little within the cell for the phonons' energy to be told from noise, but by a classical estimate the band is 0.17 eV wide at half its height at 300 K. The two states' parabolas cross 5.8 eV up, which is the classical barrier to capture without light. Any error in HSE06's gap passes into these energies.", "No run was made at a charge of 0, so a deeper state there isn't ruled out. No run was made at a negative charge, since the search stops where PBEsol shows no level of the defect's own for more electrons, so such a state isn't ruled out.", "The functionals r²SCAN and HSE06 agree that this defect can turn positive (a donor level), but not on its charges: in r²SCAN it is stable at a charge of +3, +2 and +1; in HSE06 at +3, +2, +1 and 0. A level counts here however deep it is, and needn't dope the crystal. In r²SCAN a state at a disputed charge isn't counted, so that difference may not be real. Further charges may be stable in each. The defect has no settled list of charges in DD-RSH-CAM. No level has a value in two of them. These results aren't independent: each hybrid starts from r²SCAN's structures and spins and tries no other charge, and r²SCAN takes HSE06's band edges.", "Across a series of dopants between the atoms in this crystal, r²SCAN, HSE06 and DD-RSH-CAM agree on the trend of the levels that all three give as values. Among 9 dopants, 35 pairs of those levels have the same charges and lie at least 5% of the gap apart in some functional, and all three put 35 of these pairs in the same order. That leaves out any level that one of them doesn't settle, on which they may agree less. On whether a dopant can turn positive, negative, both or neither anywhere in the gap, they agree for 9 of the 9 whose stable charges all three give."]}, "run_times": {"this_property": ["Our DFT code, r²SCAN single point (2 atoms, 432 k-points): 3 s on 4 vCPUs (AMD EPYC).", "Our DFT code, HSE06 single point with band energies (2 atoms, 432 k-points, bands at 1 k-point): 4 s on 16 vCPUs (AMD EPYC).", "Our DFT code, r²SCAN single point with band energies (2 atoms, 10×10×10 k-mesh, bands at 4 k-points): 3 s on 4 vCPUs (AMD EPYC).", "Our DFT code, r²SCAN DFPT Γ-point phonons, permittivity and Born charges with their ground state (2 atoms, 432 k-points, further k-points of its own for the field's response): 5 s on 4 vCPUs (AMD EPYC).", "pydefect, finite-size charge corrections, 22 runs: 2 to 3 s each on 4 vCPUs, summing to 49 s.", "Its runs, timed or not, include those on the perfect crystal, and the semilocal search for the defect's structures."]}}